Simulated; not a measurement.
{"material": "AuSn₂ with Co on 2 of 8 Au sites", "family": "alloyed compounds of solder joints and wire bonds", "design": {"compound": "AuSn2", "pad_additive": "Co", "pad_percent": 30, "solder_additive": "none", "solder_percent": 40}, "formula": "Au3CoSn8", "started_from": "a measured structure of the plain compound (Zeitschrift für Naturforschung B 61, 108, 2006; Crystallography Open Database 7209398)", "space_group_of_that_start": "Pbca", "method": "r²SCAN, at 0 K, with the cell and atoms relaxed and without spin–orbit coupling", "check_against_measurements": {"summary": "For plain compounds the change of volume passed its check against diffraction, where differences between two missed by 1.6 percentage points (root mean square, 106 crystals), or 2.1 for those of Fe and Co (19). So did an additive's effect on it in alloys without Fe or Co, missing by 0.8 in 10 series. The heat was compared with calorimetry on 52 crystals, and on 11 additions, whose effects it missed by 3.7 kJ for each mole of atoms, against a bar of 2.5, and the energy above rivals is unchecked.", "properties": {"change of volume": {"bar": "missed, with an error in an additive's effect of 1.01 percentage points in alloys with Fe or Co, the only ones that missed, against a bar of 1 and 1.7 for predicting no change", "least_change_taken_as_resolved": "2.2 percentage points"}, "heat of reaction": {"bar": "missed, with an error in a change of 11 kJ for each mole of atoms, against a bar of 8 and 27 for predicting no change", "least_change_taken_as_resolved": "11.1 kJ/mol of atoms"}}}, "warnings": "The compound is in the lowest of the ordered structures that were tried, which isn't always the one that is known, and it may form only when hot or under pressure. Most measured compounds of Cu, Ni, Fe and Co give out more heat than is calculated, so a positive heat needn't mean that one doesn't form. The rivals are the elements and a list of binary compounds, calculated in the same way, with no solid solutions or ternary compounds. Phonons aren't tested.", "volume_change_on_forming_from_the_solid_elements_percent": -0.6, "heat_of_formation_kJ_per_mole_of_atoms": -10.83, "energy_above_its_rivals_kJ_per_mole_of_atoms": 1.76, "rivals_lowest_mixture_by_shares_of_the_atoms": {"Sn": 0.083, "AuSn2": 0.75, "CoSn": 0.167}, "largest_move_of_an_atom_on_relaxing_angstrom": 0.38, "largest_strain_of_the_cells_shape_percent": 3.1, "passes_the_test_of_stability": true, "test_of_stability": "On relaxing, no atom moves by over 0.6 Å and the cell's shape strains by at most 12%. The crystal also lies at most 5 kJ for each mole of atoms above its rivals, or, if the compound without additives already lies above its own rivals, at most 5 kJ more than that.", "volume_cubic_angstrom_per_atom": 23.503, "density_g_per_cm3": 9.418, "structure_before_relaxing": {"cell_angstrom": [[6.8823, 0.0, 0.0], [0.0, 6.9951, 0.0], [0.0, 0.0, 11.7462]], "symbols": ["Au", "Au", "Au", "Au", "Au", "Au", "Co", "Co", "Sn", "Sn", "Sn", "Sn", "Sn", "Sn", "Sn", "Sn", "Sn", "Sn", "Sn", "Sn", "Sn", "Sn", "Sn", "Sn"], "fractional_positions": [[0.0118, 0.1081, 0.1165], [0.9882, 0.8919, 0.8835], [0.4882, 0.8919, 0.6165], [0.5118, 0.1081, 0.3835], [0.5118, 0.3919, 0.8835], [0.4882, 0.6081, 0.1165], [0.9882, 0.6081, 0.3835], [0.0118, 0.3919, 0.6165], [0.1291, 0.0278, 0.6723], [0.8709, 0.9722, 0.3277], [0.3709, 0.9722, 0.1723], [0.6291, 0.0278, 0.8277], [0.6291, 0.4722, 0.3277], [0.3709, 0.5278, 0.6723], [0.8709, 0.5278, 0.8277], [0.1291, 0.4722, 0.1723], [0.1474, 0.2488, 0.4106], [0.8526, 0.7512, 0.5894], [0.3526, 0.7512, 0.9106], [0.6474, 0.2488, 0.0894], [0.6474, 0.2512, 0.5894], [0.3526, 0.7488, 0.4106], [0.8526, 0.7488, 0.0894], [0.1474, 0.2512, 0.9106]]}, "structure_after_relaxing": {"cell_angstrom": [[6.6977, -0.0026, 0.0208], [-0.0031, 6.9586, -0.0118], [0.0346, -0.0179, 12.1027]], "symbols": ["Au", "Au", "Au", "Au", "Au", "Au", "Co", "Co", "Sn", "Sn", "Sn", "Sn", "Sn", "Sn", "Sn", "Sn", "Sn", "Sn", "Sn", "Sn", "Sn", "Sn", "Sn", "Sn"], "fractional_positions": [[0.0105, 0.11809, 0.13071], [0.9895, 0.88191, 0.86929], [0.48705, 0.89397, 0.61362], [0.51295, 0.10603, 0.38638], [0.5167, 0.385, 0.87604], [0.4833, 0.615, 0.12396], [0.9899, 0.59621, 0.3922], [0.0101, 0.40379, 0.6078], [0.10679, 0.06234, 0.66698], [0.89321, 0.93766, 0.33302], [0.38041, 0.98157, 0.18223], [0.61959, 0.01843, 0.81777], [0.64583, 0.48236, 0.33234], [0.35417, 0.51764, 0.66766], [0.89368, 0.50267, 0.80281], [0.10632, 0.49733, 0.19719], [0.13119, 0.26445, 0.42644], [0.86881, 0.73555, 0.57356], [0.35735, 0.73951, 0.9171], [0.64265, 0.26049, 0.0829], [0.66928, 0.2593, 0.58126], [0.33072, 0.7407, 0.41874], [0.85539, 0.76129, 0.07244], [0.14461, 0.23871, 0.92756]]}, "additives_sites": "One ordered arrangement, the lowest that the learned potential PET-MAD found on relaxing candidates. It also gave the starting volume.", "unused_percentage": "Where the design's additive is \"none\", nothing is added, and the percentage beside it has no effect.", "run_times": ["search of arrangements with the learned potential PET-MAD (24 atoms): 38 s on 16 vCPUs (AMD EPYC).", "r²SCAN relaxation of the cell (24 atoms): 5,176 s on 16 vCPUs (Intel Xeon).", "r²SCAN relaxation of the cell, 2 runs (24 atoms): 1,384 to 5,404 s each on 60 vCPUs (Intel Xeon).", "r²SCAN bands in the DFT code (24 atoms): 79 s on 60 vCPUs (Intel Xeon)."]}